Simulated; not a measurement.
{"material": "amorphous SiO₂/largely crystalline HfO₂ with an oxide layer of 75% Sn and 25% W", "family": "dipole layers between amorphous silica and largely crystalline hafnia", "design": {"dopant": "Sn", "codopant": "W", "share": 25}, "added_cations_1e14_per_cm2": {"Sn": 5.44, "W": 1.81}, "method": "Learned potentials made this structure. NEP89 quenched the two films, and PET-MAD relaxed them, and then, with every mass set to 25 u, melted the middle of the stack at 5000 K, held it at 3200 K for 4.5 ps, cooled it to 1400 K in 9 ps and then to 100 K, and relaxed it. r²SCAN at 500 eV (PAW, Γ point, dipole correction) then relaxed it for up to 12 steps, towards 0.12 eV/Å. Atoms tagged 0 stayed where the potentials put them, and those tagged 2 moved as one body. The undoped stacks' and crystalline oxides' values were calculated beforehand in the DFT code, with the same PAW files. A threshold shift is the vacuum step of a blank, which is the same stack with a layer of HfO₂, less this stack's.", "check_against_measurements": "This method missed its check: for six elements, differences between mean shifts were 0.32 V off, where 0.25 was allowed and predicting no change gives 0.44. That supports a large change's direction, and not its size. The other quantities are unchecked. No measured shift was compared for Sn. No measured shift was compared for W.", "limits": "There is no silicon channel, gate metal or fixed charge, and the layer was put at the interface by hand. The potentials have no explicit long-range electrostatics. PET-MAD's energies favour large dipoles more than r²SCAN's do, so it probably exaggerates differences between layers. The slab's free faces can set its gap. The melt's height is fixed by an assumed volume for each oxide, which the added thickness mostly repeats.", "note": "This is one small glass. Its step scatters from glass to glass by 0.6 to 1.2 V, depending on the layer, so only the mean of many is a prediction. A state's shares are as the DFT code divides it among the atoms, and another division would give other shares.", "zero_of_the_shifts": "The blank only adds HfO₂ to HfO₂, which should shift nothing, yet its vacuum step lies 0.26 ± 0.05 V from that of the stack with no layer, for an unknown cause. So the zero of these shifts is unsure by about that much, and those from the blank were mostly more negative than the measured ones. This layer's mean shift is negative from the blank and positive from the stack with no layer, so the calculation doesn't show which way it moves a threshold.", "threshold_shift_of_all_cells_V": {"mean": -0.111, "standard_error": 0.076, "cells": 116, "mean_from_the_stack_with_no_layer": 0.153}, "r2SCAN": {"vacuum_step_hafnia_less_silica_eV": -0.901, "slab_gap_eV": 2.545, "highest_filled_state_shares": {"Si": 0.01, "O": 0.95, "Hf": 0.04, "Sn": 0.0, "W": 0.0}, "lowest_empty_state_shares": {"Si": 0.03, "O": 0.58, "Hf": 0.02, "Sn": 0.35, "W": 0.03}, "threshold_shift_V": 0.28, "largest_force_left_eV_per_angstrom": 0.069, "dopants": {"Sn": {"effective_coordination_number": 4.91, "oxygen_bond_angstrom": 2.031, "share_of_its_oxygens_on_Si": 0.43, "share_of_its_oxygens_on_Hf": 0.24}, "W": {"effective_coordination_number": 4.14, "oxygen_bond_angstrom": 1.802, "share_of_its_oxygens_on_Si": 0.11, "share_of_its_oxygens_on_Hf": 0.44}}, "Si_O_Si_bridges": 42, "oxygens_on_one_Si": 12, "O_O_bonds": 0}, "structure_from_the_learned_potentials": {"cell_angstrom": [10.5, 10.5, 30.0], "elements": "Si O O Si Si O O O O Si O O O Si O Si O Si O O O O Si O Si Si Si Si O O Si O O O Si Si Si Si O O O O Si O O O Si O O O O O O O O Si O O O O O O O O O Si O Si O Si O Si O O O Hf O O Hf O Hf Hf Hf O O Hf Hf O Hf O O O Hf O Hf O O O O O Hf Hf O O Hf O Hf O O O O O O Hf Hf O O Hf O O O O O Hf O Hf O O O Hf O Hf O O O Hf Hf O O Hf O O O O Sn O Sn Sn O O O O W Sn O Sn O O O O O W O O O O O O O Sn", "tags": "01111010111010101101110001110011001101001000010100111111110111100010000121221121212121122221121111212221221111211112212212112222221221121211212111111111111111111111111111", "positions_angstrom": [[6.169, 8.598, 8.618], [2.29, 0.563, 13.939], [9.54, 3.091, 9.911], [9.864, 9.958, 11.121], [7.925, 3.844, 16.472], [3.147, 6.063, 6.858], [1.07, 5.602, 13.506], [7.966, 6.501, 6.115], [5.437, 8.1, 9.964], [6.159, 7.273, 11.157], [7.932, 2.28, 13.341], [3.481, 0.656, 8.278], [6.244, 4.37, 13.36], [1.668, 5.991, 7.548], [4.52, 9.259, 14.558], [1.436, 3.488, 6.249], [2.059, 7.783, 14.208], [2.328, 0.071, 12.337], [7.749, 8.847, 8.809], [0.483, 3.604, 19.155], [5.034, 1.295, 10.264], [10.305, 0.375, 14.893], [9.06, 3.06, 6.595], [9.16, 4.525, 7.239], [2.323, 1.757, 8.466], [9.849, 3.91, 11.29], [5.051, 4.775, 12.387], [1.409, 6.101, 10.554], [2.502, 4.258, 5.236], [5.231, 5.897, 5.458], [8.681, 7.771, 9.582], [8.593, 4.466, 12.175], [0.892, 1.212, 8.987], [1.892, 6.64, 9.028], [4.822, 9.312, 12.987], [7.767, 3.882, 13.452], [6.396, 6.218, 6.602], [0.861, 7.196, 13.189], [6.425, 4.864, 7.539], [9.197, 1.808, 7.628], [5.797, 8.087, 12.526], [5.918, 7.503, 7.458], [6.14, 3.351, 6.962], [2.119, 2.193, 6.913], [5.834, 2.175, 8.032], [3.001, 2.847, 9.487], [3.899, 4.96, 5.886], [0.828, 10.216, 11.817], [10.445, 3.09, 5.655], [4.702, 3.563, 6.213], [2.178, 5.893, 16.593], [10.009, 7.884, 13.707], [0.006, 5.278, 10.647], [0.13, 2.855, 12.269], [5.554, 5.797, 11.253], [3.854, 2.296, 10.78], [4.556, 3.43, 11.642], [9.276, 0.566, 10.096], [7.493, 2.953, 6.08], [5.593, 0.21, 12.642], [7.736, 7.14, 10.764], [9.897, 8.561, 10.291], [1.288, 7.356, 11.627], [9.209, 6.753, 8.446], [0.376, 6.528, 6.628], [5.028, 0.92, 8.697], [8.768, 9.89, 12.315], [9.854, 1.72, 9.111], [5.696, 10.062, 8.197], [9.309, 6.097, 6.998], [1.32, 4.409, 7.609], [2.407, 4.822, 12.944], [7.396, 10.166, 22.946], [9.17, 6.262, 20.88], [2.142, 2.43, 24.712], [5.646, 3.802, 23.236], [7.415, 8.817, 19.212], [8.027, 7.693, 16.019], [3.898, 6.385, 24.339], [2.152, 8.817, 21.052], [2.146, 3.8, 23.239], [5.571, 10.088, 19.528], [9.145, 9.052, 23.239], [5.694, 1.024, 20.924], [5.649, 5.24, 24.763], [7.318, 2.349, 20.619], [0.454, 7.479, 20.626], [7.394, 7.64, 22.755], [0.398, 6.387, 24.339], [0.393, 7.639, 22.755], [9.146, 7.681, 24.712], [5.668, 8.748, 21.117], [2.231, 10.124, 19.292], [5.648, 10.49, 24.762], [2.155, 4.901, 19.475], [3.986, 0.802, 19.073], [0.201, 0.992, 18.793], [5.83, 6.274, 20.331], [2.143, 7.68, 24.714], [2.034, 0.366, 17.045], [2.145, 9.051, 23.24], [7.398, 6.386, 24.338], [3.891, 7.639, 22.756], [6.083, 9.364, 17.33], [0.396, 1.137, 24.337], [0.396, 10.164, 22.949], [0.349, 2.233, 20.602], [2.174, 6.274, 20.974], [2.057, 1.043, 20.685], [0.505, 6.125, 19.087], [0.392, 2.388, 22.753], [5.684, 6.62, 17.345], [0.654, 2.768, 15.817], [9.308, 4.857, 19.285], [7.495, 7.348, 20.703], [9.146, 10.49, 24.762], [3.889, 2.388, 22.753], [5.53, 4.819, 18.747], [0.398, 4.916, 22.949], [2.147, 10.489, 24.763], [9.199, 3.543, 21.07], [5.643, 2.431, 24.708], [2.19, 3.558, 21.081], [3.946, 7.358, 20.588], [2.149, 5.238, 24.764], [3.896, 1.137, 24.337], [9.143, 2.431, 24.708], [3.896, 4.915, 22.949], [5.644, 7.681, 24.71], [9.146, 3.802, 23.237], [7.348, 3.946, 19.397], [7.397, 1.138, 24.335], [3.895, 10.164, 22.949], [9.068, 1.059, 20.723], [3.905, 3.582, 19.031], [5.645, 9.052, 23.238], [3.939, 2.242, 20.594], [7.392, 2.391, 22.752], [5.561, 3.51, 21.11], [9.173, 10.082, 19.388], [9.147, 5.24, 24.762], [9.161, 8.823, 21.073], [7.397, 4.917, 22.947], [3.896, 8.845, 19.236], [3.608, 10.498, 15.814], [9.023, 10.158, 17.17], [0.062, 1.172, 16.786], [7.417, 0.472, 13.16], [9.07, 4.525, 17.351], [7.596, 10.136, 14.943], [2.405, 5.039, 11.295], [2.449, 3.369, 13.585], [1.97, 7.504, 16.03], [7.024, 0.645, 16.737], [7.971, 6.578, 18.643], [0.928, 2.19, 13.969], [5.165, 1.164, 16.15], [8.232, 4.322, 14.925], [0.415, 8.982, 19.185], [7.185, 0.9, 18.832], [3.748, 6.061, 19.009], [7.034, 7.706, 17.499], [3.875, 5.451, 13.294], [3.405, 9.383, 12.165], [6.41, 4.122, 17.007], [2.768, 1.402, 11.563], [8.266, 2.191, 16.492], [3.199, 8.587, 16.713], [0.327, 8.12, 16.4], [9.383, 9.073, 15.227]]}, "structure_after_r2SCAN": {"cell_angstrom": [10.5, 10.5, 30.0], "elements": "Si O O Si Si O O O O Si O O O Si O Si O Si O O O O Si O Si Si Si Si O O Si O O O Si Si Si Si O O O O Si O O O Si O O O O O O O O Si O O O O O O O O O Si O Si O Si O Si O O O Hf O O Hf O Hf Hf Hf O O Hf Hf O Hf O O O Hf O Hf O O O O O Hf Hf O O Hf O Hf O O O O O O Hf Hf O O Hf O O O O O Hf O Hf O O O Hf O Hf O O O Hf Hf O O Hf O O O O Sn O Sn Sn O O O O W Sn O Sn O O O O O W O O O O O O O Sn", "tags": "01111010111010101101110001110011001101001000010100111111110111100010000121221121212121122221121111212221221111211112212212112222221221121211212111111111111111111111111111", "positions_angstrom": [[6.169, 8.598, 8.618], [2.44, 0.533, 13.859], [9.549, 3.112, 9.86], [9.944, 9.942, 11.091], [8.167, 3.841, 16.366], [3.147, 6.063, 6.858], [1.174, 5.573, 13.461], [7.966, 6.501, 6.115], [5.473, 8.086, 9.973], [6.219, 7.228, 11.13], [7.928, 2.276, 13.182], [3.481, 0.656, 8.278], [6.32, 4.397, 13.332], [1.668, 5.991, 7.548], [4.633, 9.24, 14.493], [1.436, 3.488, 6.249], [2.218, 7.734, 14.166], [2.429, 0.016, 12.275], [7.749, 8.847, 8.809], [0.801, 3.665, 18.95], [5.068, 1.291, 10.254], [10.476, 0.427, 14.749], [9.06, 3.06, 6.595], [9.16, 4.525, 7.239], [2.323, 1.757, 8.466], [9.898, 3.916, 11.233], [5.133, 4.76, 12.34], [1.466, 6.095, 10.537], [2.502, 4.258, 5.236], [5.231, 5.897, 5.458], [8.71, 7.789, 9.568], [8.64, 4.479, 12.093], [0.892, 1.212, 8.987], [1.892, 6.64, 9.028], [4.91, 9.244, 12.919], [7.833, 3.876, 13.363], [6.396, 6.218, 6.602], [1.002, 7.172, 13.164], [6.425, 4.864, 7.539], [9.197, 1.808, 7.628], [5.848, 7.978, 12.524], [5.918, 7.503, 7.458], [6.14, 3.351, 6.962], [2.119, 2.193, 6.913], [5.834, 2.175, 8.032], [3.025, 2.85, 9.471], [3.899, 4.96, 5.886], [0.914, 10.191, 11.771], [10.445, 3.09, 5.655], [4.702, 3.563, 6.213], [2.386, 5.907, 16.624], [10.16, 7.894, 13.637], [0.067, 5.28, 10.619], [0.182, 2.848, 12.185], [5.636, 5.741, 11.168], [3.89, 2.297, 10.757], [4.621, 3.409, 11.619], [9.299, 0.574, 10.118], [7.493, 2.953, 6.08], [5.702, 0.108, 12.508], [7.799, 7.149, 10.762], [9.959, 8.57, 10.227], [1.391, 7.349, 11.598], [9.209, 6.753, 8.446], [0.376, 6.528, 6.628], [5.028, 0.92, 8.697], [8.874, 9.844, 12.303], [9.854, 1.72, 9.111], [5.696, 10.062, 8.197], [9.309, 6.097, 6.998], [1.32, 4.409, 7.609], [2.502, 4.802, 12.873], [7.72, 10.241, 22.753], [9.502, 6.313, 20.716], [2.467, 2.506, 24.519], [5.971, 3.877, 23.044], [7.704, 8.87, 19.05], [8.222, 7.722, 15.818], [4.222, 6.461, 24.146], [2.468, 8.877, 20.867], [2.47, 3.876, 23.046], [5.872, 10.13, 19.38], [9.47, 9.127, 23.046], [5.989, 1.101, 20.748], [5.973, 5.315, 24.57], [7.644, 2.394, 20.443], [0.769, 7.54, 20.446], [7.719, 7.715, 22.562], [0.722, 6.462, 24.146], [0.717, 7.714, 22.562], [9.47, 7.757, 24.519], [5.988, 8.806, 20.947], [2.551, 10.137, 19.118], [5.972, 10.566, 24.569], [2.462, 4.966, 19.266], [4.29, 0.825, 18.878], [0.364, 1.102, 18.623], [6.172, 6.336, 20.186], [2.467, 7.756, 24.521], [2.226, 0.46, 16.91], [2.469, 9.126, 23.048], [7.722, 6.462, 24.146], [4.215, 7.714, 22.563], [6.33, 9.401, 17.208], [0.72, 1.213, 24.144], [0.72, 10.24, 22.756], [0.65, 2.306, 20.417], [2.485, 6.337, 20.778], [2.343, 1.094, 20.459], [0.816, 6.209, 18.904], [0.716, 2.464, 22.56], [6.01, 6.62, 17.248], [0.81, 2.823, 15.652], [9.64, 4.92, 19.098], [7.837, 7.399, 20.539], [9.47, 10.565, 24.57], [4.214, 2.464, 22.56], [5.82, 4.791, 18.697], [0.722, 4.991, 22.757], [2.471, 10.564, 24.57], [9.544, 3.606, 20.884], [5.968, 2.507, 24.515], [2.495, 3.615, 20.883], [4.276, 7.394, 20.433], [2.473, 5.314, 24.571], [4.221, 1.213, 24.144], [9.468, 2.507, 24.515], [4.221, 4.99, 22.756], [5.968, 7.756, 24.518], [9.471, 3.878, 23.044], [7.714, 4.013, 19.269], [7.721, 1.213, 24.142], [4.22, 10.24, 22.756], [9.353, 1.104, 20.592], [4.165, 3.583, 18.822], [5.97, 9.128, 23.045], [4.215, 2.281, 20.393], [7.716, 2.466, 22.559], [5.839, 3.61, 20.834], [9.449, 10.139, 19.235], [9.472, 5.316, 24.57], [9.474, 8.878, 20.89], [7.721, 4.993, 22.754], [4.217, 8.868, 19.082], [3.782, 10.539, 15.712], [9.267, 10.162, 17.014], [0.218, 1.259, 16.648], [7.494, 0.448, 13.064], [9.338, 4.55, 17.178], [7.781, 10.181, 14.845], [2.48, 5.028, 11.231], [2.558, 3.329, 13.454], [2.15, 7.497, 15.997], [7.231, 0.681, 16.608], [8.358, 6.681, 18.46], [1.047, 2.15, 13.837], [5.389, 1.166, 15.953], [8.39, 4.285, 14.804], [0.719, 9.066, 19.012], [7.483, 0.953, 18.677], [4.104, 6.075, 18.881], [7.321, 7.744, 17.355], [3.956, 5.447, 13.228], [3.496, 9.325, 12.092], [6.665, 4.062, 16.943], [2.816, 1.363, 11.502], [8.538, 2.188, 16.378], [3.332, 8.645, 16.669], [0.5, 8.11, 16.295], [9.577, 9.121, 15.118]]}, "run_times": ["melt and quench of 2 cells with the learned potential PET-MAD, 64 runs (170 atoms): 2,104 to 5,144 s each on 4 vCPUs (AMD EPYC, Intel Xeon).", "r²SCAN relaxation, 128 runs (170 atoms): 124 to 938 s each on 16 vCPUs (AMD EPYC, Intel Xeon).", "HSE06 single point, 3 runs (170 atoms): 432 to 1,078 s each on 16 vCPUs (AMD EPYC, Intel Xeon)."]}